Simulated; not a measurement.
{"formula": "InGeWO6", "space_group": "P4_2nm", "property": "orbital make-up of the electronic states", "method": {"name": "r²SCAN+U (U = 3 eV on W), with Löwdin's projections of the states", "program": "our DFT code", "known_error": "In our tests on eleven compounds of Cr to Ni, VASP's U, which acts on other orbitals than our DFT code's, gave the d states 1 to 9 points more of the valence edge, in one made the lowest empty state another band's, and moved the d states' centre up by up to 0.4 eV and the anion's p down by up to 0.6 in the five where those were compared, while another choice of orbitals often changes a share by 10 to 60% of itself."}, "notes": ["Our DFT code projects the states on free atoms' orbitals, made orthogonal by Löwdin's method, and our own script averages over energy, so counts and shares are approximate.", "A shell's centre is the mean energy of the middle 80% of its filled states, over all its element's atoms, and its marks are the means around their 10% and 90% points. Its count includes its share of the bonds, so a formally empty shell has one too.", "What a shell has below the lowest energy that is counted, as in the 2s bands of N, O and F, is left out, so its count can be short.", "Energies are from the valence-band top, and states are counted down to −12 eV, or −17 for In 5s and Ge 4s. A shell may have gaps between its marks, so its centre is a mean and needn't be a level. Weight in a distant band can pull a mark far out, and the centre too.", "The U lowers the filled states of the shell that it acts on and raises the empty ones, so these figures depend on its size.", "The shares of the highest filled and the lowest empty state are means over any states that are degenerate with them. Those within 0.3 eV can differ, since a flatter band nearby can outweigh that state.", "The rest of the states lies in shells that aren't named, such as most elements' outer s, or in no orbital, as between the atoms. Most metals' empty p shells aren't projected on, so their neighbours' counts and shares take in part of that weight.", "These states are calculated without spin–orbit coupling, which would split In 5p and W 5d.", "The remaining notes are on the crystal's structure and ground state.", "The gap in r²SCAN+U may be too narrow, but a U on Mo or W can also open a gap in a crystal that is really a metal.", "The magnetic orders were compared without spin–orbit coupling, which is strong on W, and can change which is lowest.", "r²SCAN+U can choose the wrong magnetic order, or give one to a crystal that really has none.", "A U can give moments to a compound with one d electron that really has none, as it does the metal SrVO₃, and VO₂, whose ions really pair."], "caution": "The crystal's structure or ground state is in some doubt; see the notes after the results.", "values": {"filled_shells": {"In 5s": {"electrons_per_atom": 0.5, "centre_eV": -6.15, "lower_mark_eV": -8.0, "upper_mark_eV": -2.5}, "In 5p": {"electrons_per_atom": 0.7, "centre_eV": -4.69, "lower_mark_eV": -6.9, "upper_mark_eV": -2.4}, "Ge 4s": {"electrons_per_atom": 0.6, "centre_eV": -8.64, "lower_mark_eV": -9.3, "upper_mark_eV": -4.7}, "Ge 4p": {"electrons_per_atom": 0.9, "centre_eV": -5.73, "lower_mark_eV": -7.1, "upper_mark_eV": -3.4}, "W 5d": {"electrons_per_atom": 3.2, "centre_eV": -4.29, "lower_mark_eV": -7.2, "upper_mark_eV": -0.2}, "O 2p": {"electrons_per_atom": 4.9, "centre_eV": -3.67, "lower_mark_eV": -6.8, "upper_mark_eV": -1.6}}, "shares_within_0.3_eV_of_the_valence_band_top_percent": {"W 5d": 55, "O 2p": 35, "In 5s": 3, "Ge 4s": 2, "Ge 4p": 2, "In 5p": 1, "the rest": 3}, "shares_within_0.3_eV_of_the_conduction_band_bottom_percent": {"W 5d": 65, "O 2p": 21, "In 5s": 3, "Ge 4s": 3, "Ge 4p": 2, "In 5p": 2, "the rest": 4}, "shares_of_the_highest_filled_state_percent": {"W 5d": 49, "O 2p": 42, "Ge 4s": 3, "In 5s": 3, "Ge 4p": 1, "the rest": 3}, "shares_of_the_lowest_empty_state_percent": {"W 5d": 63, "O 2p": 20, "In 5s": 6, "Ge 4s": 4, "In 5p": 2, "Ge 4p": 2, "the rest": 4}}, "structure": {"cell": {"a": 4.609, "c": 9.372}, "sites": [["In", "2a", 0, 0, 0], ["Ge", "2a", 0, 0, 0.3343], ["W", "2a", 0, 0, 0.6657], ["O", "4c", 0.1799, 0.1799, 0.4962], ["O", "4c", 0.2047, 0.2047, 0.1841], ["O", "4c", 0.2117, 0.2117, 0.825]], "relaxed_in": "r²SCAN+U (U = 3 eV on W)", "starting_structure": "a calculated one from the Alexandria database"}, "ground_state": {"method": "r²SCAN+U", "program": "our DFT code", "energy_above_hull_meV_per_atom": 35, "magnetic_order": "antiferromagnetic"}, "notes_on_the_results": {"notes": ["The remaining notes are on the crystal's structure and ground state.", "The electrons with a U may settle in several states, and this is the lowest that a search found in this cell."]}, "run_times": {"this_property": ["Our DFT code, r²SCAN+U single point with density of states (18 atoms, 108 k-points, 864-point k-mesh for the density of states, spin-polarised): 90 s on 16 vCPUs (AMD EPYC)."]}}